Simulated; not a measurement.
{"material": "amorphous Ta₇₆Zr₁₃Hf₁₁ oxide", "family": "amorphous high-κ oxides", "design": {"base": "Ta", "second": "Zr", "second_percent": 13, "third": "Hf", "third_percent": 11, "fourth": null, "fourth_percent": 0, "nitrogen": 0}, "nominal_atomic_percent": {"Hf": 3.25, "O": 70.41, "Ta": 22.49, "Zr": 3.85}, "method": "One cell of this glass, which learned potentials quenched from the melt and DFT then relaxed. One cell's values scatter about the glass's. Springs kept the hot anions from pairing. So fast a quench leaves more disorder than a real glass has, and the composition may really crystallise or unmix. VASP then calculated the cells in r²SCAN+rVV10 at one k-point, without spin. A cell counts as relaxed if no force is over 0.15 eV/Å. A learned potential proposes how the ions follow a strain or a field, and directions in which it slides are pinned. That can leave one cell's modulus a fifth too high. The moduli are Voigt's averages, an upper bound. Neighbours are counted within 1.32 times the cation's usual distance to its three nearest anions, and their means are over the cations. The mean bond length averages each kind of bond's median. The formation energy is from the elements' crystals and molecules, whose runs had their own cutoff and k-meshes, with no correction. The electrons' responses are plain r²SCAN's. The spectrum is of independent electrons on a finer mesh, with the empty bands raised by HSE06's shift. Tauc's line is fitted where α is 30,000 to 200,000 per cm, and no gap is given where it ends well below the cells' lowest transitions. The index is at 633 nm, from ε∞ in a finite field, with that spectrum's dispersion.", "check_against_measurements": {"summary": "Against measurements on dense films and bulk glasses of oxides and oxynitrides, this method's mean error, and its root-mean-square error in a change, were: density 1% low and 5% (45 cases); Young's modulus 18% low and 21% (29 cases); index 1% high and 3% (34 cases); dielectric constant κ 3% low and 37% (76 cases); Tauc gap 13% low and 23% (31 cases, and 1 with no value). Over amorphous materials of all sorts, they were 1% high and 2% for 50 bond lengths, and 1% high and 13% for 53 coordination numbers. No formation energy or thermal conductivity was compared.", "properties": {"density": {"bar": "met", "least_change_taken_as_resolved": "12%"}, "Young's modulus": {"bar": "missed, with an error in a change of 21% (23% among films), against a bar of 11% and 64% for predicting no change", "least_change_taken_as_resolved": "26%"}, "refractive index": {"bar": "missed, with an error in a change of 4.1% among films, against a bar of 3.5% and 19% for predicting no change", "least_change_taken_as_resolved": "7%"}, "dielectric constant κ": {"bar": "missed, with an error in a change of 37% (45% among films), against a bar of 15% and 90% for predicting no change", "least_change_taken_as_resolved": "57%"}, "Tauc gap": {"bar": "missed, with an error in a change of 23%, against a bar of 9% and 39% for predicting no change", "least_change_taken_as_resolved": "26%"}, "mean bond length": {"bar": "missed, with an error in a change of 2.7% among films, against a bar of 2% and 22% for predicting no change", "least_change_taken_as_resolved": "4%"}, "mean coordination number": {"bar": "missed, with an error in a change of 13% (15% among films), against a bar of 10% and 69% for predicting no change", "least_change_taken_as_resolved": "17%"}}}, "atoms_in_the_cell": {"Hf": 4, "O": 69, "Ta": 22, "Zr": 3}, "density_g_per_cm3": 7.664, "youngs_modulus_gpa": 96.02, "mean_coordination": 5.828, "mean_bond_length_angstrom": 2.009, "formation_energy_ev_per_atom": -3.146, "static_dielectric_constant": 17.473, "refractive_index": 2.105, "tauc_gap_ev": 4.651, "bulk_modulus_gpa": 81.361, "shear_modulus_gpa": 36.837, "electronic_dielectric_constant": 4.258, "hse06_gap_between_levels_at_gamma_ev": 4.496, "failures": [], "structure_from_the_learned_potential": {"cubic_cell_side_angstrom": 11.055, "positions_angstrom": {"Hf": [[1.007, 6.814, 8.005], [10.087, 4.282, 10.322], [9.464, 2.266, 4.141], [8.722, 5.194, 6.97]], "O": [[6.743, 1.351, 1.985], [5.013, 8.484, 7.321], [6.18, 6.114, 2.363], [9.095, 10.907, 9.635], [7.912, 3.596, 3.728], [3.025, 5.916, 4.069], [10.629, 2.908, 2.696], [10.898, 0.705, 0.956], [9.251, 4.984, 0.936], [10.944, 1.235, 5.166], [6.02, 8.141, 9.534], [0.97, 8.559, 2.883], [3.776, 2.764, 5.457], [8.115, 7.368, 10.959], [8.974, 2.61, 10.656], [5.021, 4.976, 4.731], [2.156, 1.577, 0.181], [0.04, 2.771, 9.188], [5.899, 9.689, 2.75], [6.318, 1.719, 5.071], [7.151, 4.18, 6.334], [3.122, 4.116, 9.935], [2.772, 5.205, 1.79], [9.466, 6.11, 5.297], [5.449, 5.727, 8.69], [4.855, 0.28, 7.382], [5.064, 2.997, 0.158], [0.899, 3.66, 0.351], [6.884, 3.046, 9.115], [2.995, 6.073, 7.771], [1.263, 10.543, 9.734], [0.306, 6.194, 3.579], [4.156, 9.744, 9.699], [0.188, 9.408, 5.22], [8.773, 5.281, 9.059], [0.717, 5.608, 9.739], [6.37, 10.104, 5.32], [6.612, 5.308, 10.792], [3.549, 6.71, 10.457], [8.979, 1.973, 7.784], [7.58, 6.888, 7.441], [9.78, 9.582, 2.694], [10.827, 5.145, 7.333], [3.709, 7.816, 2.679], [9.926, 3.524, 5.742], [10.581, 8.217, 8.334], [4.577, 3.102, 8.023], [10.643, 9.184, 11.052], [8.565, 8.556, 5.314], [6.521, 0.423, 9.616], [1.079, 6.779, 5.985], [2.901, 9.945, 4.279], [1.477, 3.964, 4.808], [1.878, 2.724, 7.633], [2.224, 0.571, 6.311], [4.261, 0.318, 0.904], [1.117, 0.393, 2.986], [1.177, 6.9, 0.917], [8.404, 0.614, 3.881], [7.363, 9.649, 7.738], [8.776, 7.109, 2.683], [5.87, 7.527, 4.904], [2.291, 8.277, 8.605], [4.651, 0.733, 3.369], [2.256, 9.854, 1.064], [3.133, 1.24, 9.108], [5.01, 3.338, 3.058], [10.899, 0.07, 7.702], [2.562, 2.646, 2.696]], "Ta": [[1.892, 2.705, 9.637], [0.178, 5.262, 5.387], [6.56, 0.133, 3.799], [2.891, 10.825, 10.564], [7.919, 6.209, 1.352], [3.952, 7.408, 8.595], [5.066, 1.918, 1.726], [6.395, 3.516, 4.755], [8.175, 1.529, 9.397], [1.311, 10.792, 4.849], [2.226, 5.568, 11.054], [0.94, 2.063, 1.761], [1.86, 6.88, 2.675], [0.149, 9.949, 1.573], [7.111, 6.624, 9.437], [3.605, 1.713, 7.113], [5.732, 10.132, 8.584], [4.951, 6.611, 3.656], [10.619, 9.896, 9.151], [6.977, 8.54, 6.217], [3.234, 3.884, 4.038], [5.378, 3.95, 9.551]], "Zr": [[10.945, 1.938, 7.111], [3.915, 10.002, 2.576], [10.063, 8.062, 4.04]]}}, "structure_relaxed_by_dft": {"cubic_cell_side_angstrom": 10.958, "positions_angstrom": {"Hf": [[0.892, 6.783, 7.684], [10.003, 4.292, 10.267], [9.1, 2.069, 4.142], [8.599, 5.129, 6.926]], "O": [[6.742, 1.343, 1.824], [5.07, 8.439, 7.223], [6.1, 5.982, 2.381], [8.976, 10.833, 9.582], [7.845, 3.783, 3.622], [2.955, 5.683, 3.958], [10.445, 2.829, 2.868], [10.708, 0.677, 1.05], [9.217, 4.892, 1.015], [10.65, 1.143, 5.14], [6.231, 8.319, 9.517], [1.031, 8.379, 2.977], [4.077, 2.571, 5.438], [8.096, 7.268, 0.01], [8.918, 2.61, 10.628], [4.941, 4.89, 4.796], [2.077, 1.514, 0.258], [0.052, 2.778, 9.15], [5.847, 9.483, 2.575], [6.906, 1.68, 4.842], [7.029, 4.116, 6.305], [3.095, 4.21, 9.903], [2.911, 5.372, 1.503], [9.257, 5.951, 5.182], [5.363, 5.859, 8.678], [4.815, 0.291, 7.356], [4.983, 2.978, 0.144], [0.832, 3.633, 0.419], [6.844, 3.122, 9.051], [2.852, 6.032, 7.631], [1.288, 10.29, 9.66], [0.305, 5.794, 3.392], [4.048, 9.592, 9.489], [0.201, 9.331, 5.297], [8.68, 5.289, 9.007], [0.665, 5.613, 9.533], [6.359, 10.01, 5.154], [6.522, 5.298, 10.735], [3.402, 7.081, 10.21], [8.944, 2.02, 7.742], [7.531, 6.881, 7.389], [9.778, 9.321, 2.742], [10.715, 5.05, 7.176], [3.645, 7.718, 2.757], [9.761, 3.445, 5.668], [10.387, 8.117, 8.25], [4.539, 3.156, 7.994], [10.5, 9.097, 0.023], [8.576, 8.477, 5.326], [6.426, 0.515, 9.633], [0.748, 6.743, 5.665], [2.912, 9.913, 4.383], [1.552, 3.747, 5.088], [1.932, 2.789, 7.69], [2.059, 0.796, 6.277], [4.242, 0.258, 0.916], [1.154, 0.378, 2.989], [1.008, 6.853, 0.88], [8.479, 0.326, 3.445], [7.344, 9.756, 7.574], [8.721, 6.998, 2.782], [5.861, 7.424, 4.872], [2.184, 8.384, 7.969], [4.74, 0.687, 3.354], [2.237, 9.705, 1.11], [3.117, 1.243, 9.127], [4.982, 3.271, 3.053], [10.829, 0.119, 7.725], [2.461, 2.709, 2.744]], "Ta": [[1.882, 2.741, 9.673], [0.03, 4.973, 5.177], [6.626, 10.931, 3.548], [2.877, 10.704, 10.476], [7.883, 6.102, 1.459], [3.782, 7.5, 8.313], [5.04, 1.878, 1.683], [6.381, 3.472, 4.674], [8.108, 1.587, 9.34], [1.258, 10.732, 4.858], [2.201, 5.792, 10.766], [0.811, 2.084, 1.793], [1.812, 6.7, 2.605], [0.167, 9.809, 1.614], [7.087, 6.65, 9.402], [3.61, 1.725, 7.143], [5.786, 10.073, 8.599], [4.888, 6.493, 3.661], [10.477, 9.789, 9.1], [6.947, 8.499, 6.155], [3.239, 3.729, 4.161], [5.331, 4.028, 9.516]], "Zr": [[10.947, 1.958, 7.048], [3.823, 9.868, 2.624], [10.089, 7.85, 4.184]]}}, "run_times": ["melt and quench on the learned potential PET-MAD-S 1.6 (with VASP's single points, to correct its pressure), 6 runs (98 atoms): 4,990 to 9,103 s each on 4 vCPUs (AMD EPYC, Intel Xeon).", "r²SCAN+rVV10 relaxation in VASP, 6 runs (98 atoms): 226 to 2,186 s each on 16 vCPUs (AMD EPYC).", "r²SCAN response to a field in VASP, 4 runs (98 atoms): 1,248 to 2,704 s each on 16 vCPUs (AMD EPYC, Intel Xeon).", "r²SCAN+rVV10 force constants in VASP, 4 runs (98 atoms): 783 to 873 s each on 16 vCPUs (AMD EPYC).", "r²SCAN+rVV10 elastic constants in VASP, 6 runs (98 atoms): 539 to 1,638 s each on 16 vCPUs (AMD EPYC, Intel Xeon).", "HSE06 levels in VASP, 4 runs (98 atoms): 313 to 494 s each on 16 vCPUs (AMD EPYC, Intel Xeon).", "r²SCAN optical spectrum in VASP, 4 runs (98 atoms): 645 to 901 s each on 16 vCPUs (AMD EPYC, Intel Xeon)."]}